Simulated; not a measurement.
{"formula": "Ag2GeTeS2", "space_group": "Imm2", "property": "effective masses", "method": {"name": "r²SCAN+rVV10 without spin–orbit coupling or phonons, as the bare bands' conductivity masses, averaged over each edge's carriers at 300 K", "program": "The DFT code and BoltzTraP2 26.3.1"}, "notes": ["A carrier's mass is the harmonic mean over directions.", "The distance to the next band is the least at one k-point, among the states within 0.1 eV of the edge.", "Spin–orbit coupling on its heavy atoms can change the masses markedly.", "The remaining notes are on the crystal's structure and ground state.", "The ground state's two gaps alone don't show whether spin–orbit coupling has inverted the bands.", "r²SCAN+rVV10 puts Cu's and Ag's filled d levels too high, so such a compound's gap is typically 0.6 to 1.1 eV too narrow, and can close."], "caution": "Some of these results are doubtful; see the notes after them.", "structure": {"cell": {"a": 4.113, "b": 11.946, "c": 6.062}, "sites": [["Ag", "4d", 0, 0.3204, 0], ["Ge", "2a", 0, 0, 0.0779], ["Te", "2b", 0, 0.5, 0.3006], ["S", "4d", 0, 0.1576, 0.2643]], "relaxed_in": "r²SCAN+rVV10", "starting_structure": "a calculated one, made by putting other elements into a structure from the Materials Project or the Crystallography Open Database and relaxing it with the learned potential PET-OMat"}, "values": {"electron_mass_mₑ": 0.13, "electron_masses_by_direction_mₑ": {"along a": 0.072, "along c": 0.16, "along b": 0.27}, "electron_density_of_states_mass_mₑ": 0.13, "effective_density_of_conduction_states_at_300_K_per_cm3": 1.2e+18, "conduction_bottom_at": "Γ", "distance_to_the_next_conduction_band_eV": 1.5, "hole_mass_mₑ": 0.39, "hole_masses_by_direction_mₑ": {"along a": 0.16, "along c": 0.67, "along b": 11}, "hole_density_of_states_mass_mₑ": 0.85, "effective_density_of_valence_states_at_300_K_per_cm3": 2e+19, "valence_top_at": "Γ", "distance_to_the_next_valence_band_eV": 0.33}, "ground_state": {"method": "r²SCAN+rVV10", "program": "dft", "energy_above_hull_meV_per_atom": 37, "magnetic_order": "none"}, "notes_on_the_results": {"notes": ["The gap of these bands, 0.40 eV, is well under HSE06's with spin–orbit coupling, 0.96, so a light band's mass is probably too light."], "on_the_method": {"known_error": "These bands' gap is far from HSE06's, which our tests don't cover, and a light band's mass can then be off by a factor of two or more."}}, "run_times": {"this_property": ["r²SCAN+rVV10 single point with band energies (6 atoms, 144 k-points, bands at 66 k-points): 31 s on 4 vCPUs (AMD EPYC).", "r²SCAN+rVV10 single point with band energies, 5 runs (6 atoms, 144 k-points): from 20 s (bands at 169 k-points) to 22 s (bands at 320 k-points) on 16 vCPUs, summing to 1.8 min.", "BoltzTraP2, band interpolation and Boltzmann transport (6 atoms, 4 bands, 675 irreducible k-points): 33 s on 4 vCPUs (Intel Xeon).", "Together these used 33 vCPU-minutes."]}}